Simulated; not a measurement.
{"formula": "MgP2O6", "space_group": "C2/c", "property": "point defect", "of": {"defect": "Cl on O's site", "site": ["O", "8f", 0.0289, 0.3809, 0.4033]}, "method": {"name": "HSE06 supercell at one k-point, with the atoms held where r²SCAN left them after a search in PBEsol, and corrected for its size", "program": "VASP 6.6.1, with our DFT code for the band gap and the permittivities, and pydefect 0.10.1 for the correction", "known_error": "Twenty donors' levels were 0.13 eV from measured ones on average, but the eight deeper than 0.1 eV were 0.3 off and the worst 1.2."}, "notes": ["Only the nearest neighbours are listed, so longer bonds may be left out.", "The remaining notes are on the crystal's structure and ground state.", "The gap in r²SCAN is typically 20 to 30% too narrow, by our tests."], "caution": "Some of these results are doubtful; see the notes after them.", "values": {"host_band_gap_eV": 7.74, "stable_charges": [1, -1], "transition_levels": [{"charges": "+1/-1", "above_valence_band_eV": 5.08, "below_conduction_band_eV": 2.66}]}, "structure": {"cell": {"a": 11.749, "b": 8.261, "c": 9.982, "beta": 119.04}, "sites": [["Mg", "4c", 0.25, 0.25, 0], ["Mg", "4e", 0, 0.5526, 0.25], ["P", "8f", 0.0088, 0.2383, 0.4768], ["P", "8f", 0.1972, 0.0096, 0.6967], ["O", "8f", 0.0289, 0.3809, 0.4033], ["O", "8f", 0.0493, 0.2588, 0.9185], ["O", "8f", 0.0759, 0.1072, 0.1517], ["O", "8f", 0.1444, 0.146, 0.5665], ["O", "8f", 0.2016, 0.4191, 0.8246], ["O", "8f", 0.2333, 0.0795, 0.8474]], "relaxed_in": "r²SCAN", "starting_structure": "a calculated one from the Materials Project"}, "ground_state": {"method": "r²SCAN", "program": "our DFT code", "energy_above_hull_meV_per_atom": 0, "magnetic_order": "none"}, "notes_on_the_results": {"notes": ["Charges from +1 to −1 were calculated, in a supercell of 108 atoms whose images lie 10.0 Å apart. There, at one mean-value k-point, away from Γ, VASP relaxed 13 defect structures with PBEsol, and then, with r²SCAN, the best at each charge that the defect held. A relaxation stops, often at its first step in the second functional, once it is predicted to gain under 4 meV more in the first or 8 meV in the second, and that gain is counted. One that runs out of steps may have up to 50 meV left. The size correction (after Kumagai and Oba) uses a static permittivity of 4.6 to 6.0 by axis. Of three sites it is on the one that is lowest at a charge of +1, by 0.48 and 0.92 eV in PBEsol. Its other charges were started only there, and on another site its levels may differ. Of the six sites that O has, only three were calculated.", "VASP then ran HSE06 on three of the defect's structures and on the perfect cell, with the atoms held. Those are the states that were stable in r²SCAN or might become so, and the hybrid hasn't tested any other charge. The valence-band top is the perfect cell's highest level, moved by r²SCAN's step from its k-point to the true top, and the gap of 7.7 eV is HSE06's by our DFT code.", "As the Fermi level rises through the gap, the defect's charge goes from +1 to −1. (+1/−1) lies 5.08 eV above the valence-band top and 2.66 eV below the conduction-band bottom. It takes more than one electron at once (negative U), and there the charge 0 lies 0.22 eV higher.", "Counting from the valence-band top, the study from r²SCAN's energies, in the same gap, has (+1/−1) at 5.06 eV.", "At a charge of +1, it has 1 P at 1.94 Å and 1 Mg at 2.59 Å, where O had 1 P at 1.47 Å and 1 Mg at 1.99 Å, and lies 0.7 Å off the site. At a charge of −1, it has 2 Mg at 2.42 to 2.84 Å, 1 P at 2.51 Å and 5 O at 2.65 to 2.90 Å, where O had 1 P at 1.47 Å, 1 Mg at 1.99 Å and 2 O at 2.47 to 2.98 Å, and lies 1.4 Å off the site, and one O atom has moved 0.8 Å away from the defect's site.", "HSE06 often makes so wide a gap too narrow, by a few tenths of an eV or, in the widest, by over 2 eV, so levels may lie further from one edge or both than is given, and one just inside the true gap may be missed.", "Another form of this crystal is 2 meV per atom lower, so this one may be unstable to a distortion that this supercell can't hold."]}, "run_times": {"this_property": ["Our DFT code, r²SCAN single point (36 atoms, 30 k-points): 37 s on 4 vCPUs (AMD EPYC).", "Our DFT code, HSE06 single point with band energies (36 atoms, 16 k-points, bands at 1 k-point): 1.8 min on 16 vCPUs (AMD EPYC).", "Our DFT code, r²SCAN single point with band energies (36 atoms, 48 k-points, bands at 4 k-points): 10 s on 16 vCPUs (AMD EPYC).", "Our DFT code, r²SCAN DFPT Γ-point phonons, permittivity and Born charges with their ground state (36 atoms, 30 k-points, further k-points of its own for the field's response): 94 s on 16 vCPUs (AMD EPYC).", "pydefect, finite-size charge corrections, 14 runs: 2 to 4 s each on 4 vCPUs, summing to 40 s.", "Its runs, timed or not, include those on the perfect crystal, and the semilocal search for the defect's structures."]}}